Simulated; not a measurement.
{"formula": "Cu3PSe4", "space_group": "Pmn2_1", "property": "second-order optical susceptibility", "method": {"name": "r²SCAN perturbation theory to third order, for the electrons at low frequency with the ions held", "program": "The DFT code, with our own scripts for the figures over directions", "known_error": "The error of these figures isn't known, since our tests against measurement counted no such run."}, "notes": ["The response has local fields but no excitons, and keeps r²SCAN's own gap, which is about 0.3 eV on its k-mesh, though a mesh can miss the band edges.", "Copper's filled 3d levels lie too high in r²SCAN, which often makes the gap far too narrow, so the electrons' response may be several times too large.", "The remaining notes are on the crystal's structure and ground state.", "r²SCAN puts Cu's and Ag's filled d levels too high, so such a compound's gap is typically 0.6 to 1.1 eV too narrow, and can close."], "caution": "Some of these results are doubtful; see the notes after them.", "values": {"powder_d_pm_per_V": null, "largest_d_with_pump_and_harmonic_polarised_alike_pm_per_V": null}, "structure": {"cell": {"a": 7.675, "b": 6.668, "c": 6.377}, "sites": [["Cu", "2a", 0, 0.1539, 0], ["Cu", "4b", 0.2465, 0.3242, 0.4897], ["P", "2a", 0, 0.8275, 0.4989], ["Se", "2a", 0, 0.1453, 0.623], ["Se", "2a", 0, 0.8214, 0.1423], ["Se", "4b", 0.2427, 0.6639, 0.6168]], "relaxed_in": "r²SCAN", "starting_structure": "a measured one from the Crystallography Open Database"}, "ground_state": {"method": "r²SCAN", "program": "dft", "energy_above_hull_meV_per_atom": 0, "magnetic_order": "none"}, "notes_on_the_results": {"notes": ["This run failed a check, so its figures are only in these notes, as calculated, and aren't given as values. In r²SCAN the least direct gap is only 0.34 eV, under our limit of 0.7 eV, below which a response of third order depends strongly on the gap, and may not be converged.", "d = χ⁽²⁾/2 in pm/V, with x, y and z along a, b and c: d₃₃ = −337, d₃₂ = +162, d₃₁ = +85.6, and symmetry gives the rest.", "Kurtz and Perry's root mean square over orientations, as for a powder, is 161 pm/V. With the pump and its harmonic polarised alike, d reaches 337 pm/V, along c.", "The electrons' refractive index at low frequency is 3.565 for light polarised along a, 3.561 along b and 3.482 along c. Miller's ratio, the powder's d over the cube of the mean susceptibility of 11.5, is 0.106 pm/V. The run bounds its own numerical error at 1.27 pm/V in an entry of d."]}, "run_times": {"this_property": ["r²SCAN DFPT Raman tensors and χ⁽²⁾ with their ground state (16 atoms, 48 k-points, 560-point k-mesh for the density and further k-points of its own for the field's response): 2.6 h on 16 vCPUs (AMD EPYC)."]}}